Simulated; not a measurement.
{"formula": "Ag(C6H6N4)(PF6)", "space_group": "P-1", "property": "Bader charges", "method": {"name": "r²SCAN+rVV10, with Bader's analysis of the density", "program": "our DFT code", "known_error": "In our tests on over 100 crystals, our DFT code's and VASP's mean charges of an element differed by 0.01 e in the median, and by about 0.3 e at most, in perchlorates, where our DFT code's match a calculation with all the electrons."}, "notes": ["Sites are numbered by element in the order of the structure's list, and are given only where an element's atoms differ by 0.05 e or more.", "A Bader charge is not an oxidation state: in a salt it's usually smaller, and in an alloy it also counts how the atoms share the space.", "Our own script averages the atoms' charges, and gives any maximum of the density on a bond between two like atoms of a non-metal or metalloid to those atoms.", "The remaining notes are on the crystal's structure and ground state.", "r²SCAN+rVV10 puts Cu's and Ag's filled d levels too high, so such a compound's gap is typically 0.6 to 1.1 eV too narrow, and can close."], "structure": {"cell": {"a": 5.155, "b": 6.819, "c": 9.073, "alpha": 108.75, "beta": 105.8, "gamma": 111.23}, "sites": [["Ag", "1a", 0, 0, 0], ["C", "2i", 0.2451, 0.6408, 0.9475], ["C", "2i", 0.3592, 0.2087, 0.8004], ["C", "2i", 0.4747, 0.5992, 0.0337], ["P", "1h", 0.5, 0.5, 0.5], ["N", "2i", 0.2692, 0.8414, 0.053], ["N", "2i", 0.4901, 0.0703, 0.7943], ["H", "2i", 0.0658, 0.5367, 0.8156], ["H", "2i", 0.1647, 0.1649, 0.6884], ["H", "2i", 0.4228, 0.913, 0.6944], ["F", "2i", 0.1386, 0.3076, 0.4208], ["F", "2i", 0.4042, 0.6894, 0.4661], ["F", "2i", 0.4873, 0.3979, 0.3093]], "relaxed_in": "r²SCAN+rVV10", "starting_structure": "a measured one from the Crystallography Open Database"}, "values": {"mean_charges_e": {"Ag": 0.63, "C": 0.34, "P": 4.0, "N": -0.81, "H": 0.26, "F": -0.83}, "charges_of_unlike_sites_e": {"C1": 0.51, "C2": 0.46, "C3": 0.04, "N1": -0.76, "N2": -0.85, "H1": 0.13, "H2": 0.13, "H3": 0.52}, "mean_basin_volumes_Å3": {"Ag": 21.7, "C": 9.2, "P": 2.1, "N": 12.1, "H": 5.2, "F": 14.6}}, "ground_state": {"method": "r²SCAN+rVV10", "program": "our DFT code", "energy_above_hull_meV_per_atom": 193, "magnetic_order": "none"}, "notes_on_the_results": {"notes": ["The basins leave out 3% of the cell, where the density is under 0.001 electrons per bohr³.", "The remaining notes are on the crystal's structure and ground state.", "Its volume ends 7% smaller than in the measured structure from which it began. The calculation leaves out thermal and zero-point expansion.", "The crystal's relaxation began in space group P-1 with 48 atoms in the primitive cell, and ended within 0.03 Å of a smaller cell in that group."]}, "run_times": {"this_property": ["Our DFT code, r²SCAN+rVV10 single point with Bader charges (24 atoms, 160 k-points): 28 s on 16 vCPUs (AMD EPYC)."]}}